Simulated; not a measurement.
{"formula": "BaZnSnF6", "space_group": "P3", "property": "phonon spectrum", "method": {"name": "harmonic phonons by finite displacements in r²SCAN", "program": "The DFT code for the forces and phonopy 4.13 for the interpolation, with our own scripts for the force constants and sums", "known_error": "In our tests of r²SCAN on insulators without moments, the highest optical frequency at Γ, without any longitudinal shift, was typically 1.3% from the measured one (91 crystals) and the entropy at 298 K 1.2% (62), with nine in ten within about 6 and 4%, but one soft polar mode was 30% too low."}, "notes": ["The force constants are from frozen waves at 6 distinct wavevectors, on a superlattice that is at least 11 Å across.", "The LO–TO splitting is from Born charges and ε∞ found by perturbation theory with r²SCAN.", "The optical frequencies at Γ are without the shift of the longitudinal modes.", "The sums over the modes are given whether or not the crystal survives to each temperature, and leave out anharmonicity and thermal expansion.", "An instability between the calculated wavevectors could be missed, as could a weak one to a uniform strain.", "The Debye temperature is that of a Debye spectrum with the same mean frequency, and can lie far from the usual one, which rests on the sound waves.", "The dispersion's lines are in the reciprocal axes of the conventional cell, and run from Γ up to the wave that doubles the primitive cell. A point with * is interpolated, which is least sure for the lowest branches, and can make a real mode imaginary. At ζ = 0 the longitudinal modes have their shift for that direction.", "The values leave out spin–orbit coupling.", "The remaining notes are on the crystal's structure and ground state.", "The gap of a halide in r²SCAN is typically 25 to 35% too narrow, by our tests."], "values": {"has_imaginary_modes": false, "highest_frequency_cm-1": 471, "optical_frequencies_at_gamma_cm-1": [61, 61, 85, 111, 113, 113, 120, 130, 130, 181, 181, 198, 213, 226, 226, 253, 253, 290, 290, 318, 344, 393, 393, 454], "highest_longitudinal_frequency_at_gamma_cm-1": 471, "frequencies_at_zone_boundary_cm-1": {"L": [30, 51, 68, 76, 80, 87, 108, 116, 125, 128, 142, 146, 172, 183, 203, 227, 240, 241, 268, 269, 287, 296, 321, 376, 392, 418, 443], "M": [39, 49, 64, 72, 74, 89, 105, 106, 122, 135, 140, 163, 174, 184, 217, 224, 238, 245, 265, 280, 300, 303, 331, 347, 393, 438, 450], "A": [55, 55, 69, 69, 81, 94, 94, 102, 126, 126, 126, 146, 179, 179, 206, 222, 222, 239, 256, 256, 283, 283, 312, 393, 393, 401, 463]}, "dispersion_cm-1": {"(ζ, 0, 0)": {"ζ = 0": [0, 0, 0, 61, 85, 102, 111, 113, 120, 121, 130, 175, 181, 198, 213, 218, 226, 232, 253, 264, 290, 318, 339, 344, 393, 439, 454], "ζ = 1/4*": [30, 35, 52, 61, 81, 95, 103, 109, 112, 129, 139, 168, 184, 189, 210, 225, 231, 246, 253, 268, 294, 313, 336, 346, 393, 438, 452], "ζ = 1/2": [39, 49, 64, 72, 74, 89, 105, 106, 122, 135, 140, 163, 174, 184, 217, 224, 238, 245, 265, 280, 300, 303, 331, 347, 393, 438, 450]}, "(ζ, ζ, 0)": {"ζ = 0": [0, 0, 0, 61, 85, 102, 111, 113, 120, 121, 130, 175, 181, 198, 213, 218, 226, 232, 253, 264, 290, 318, 339, 344, 393, 439, 454], "ζ = 1/3*": [50, 59, 60, 71, 82, 84, 106, 111, 124, 142, 146, 156, 178, 179, 203, 238, 240, 243, 266, 277, 292, 312, 329, 344, 398, 439, 445], "ζ = 1/2": [39, 49, 64, 72, 74, 89, 105, 106, 122, 135, 140, 163, 174, 184, 217, 224, 238, 245, 265, 280, 300, 303, 331, 347, 393, 438, 450]}, "(0, 0, ζ)": {"ζ = 0": [0, 0, 0, 61, 61, 85, 113, 113, 116, 130, 130, 135, 181, 181, 212, 226, 226, 244, 253, 253, 290, 290, 337, 393, 393, 394, 471], "ζ = 1/4": [37, 39, 58, 61, 63, 93, 105, 107, 122, 126, 130, 139, 179, 180, 209, 221, 227, 241, 254, 256, 286, 288, 325, 393, 393, 398, 467], "ζ = 1/2": [55, 55, 69, 69, 81, 94, 94, 102, 126, 126, 126, 146, 179, 179, 206, 222, 222, 239, 256, 256, 283, 283, 312, 393, 393, 401, 463]}}, "density_of_states": {"bin_width_cm-1": 25, "percent_of_modes": [0, 5, 8, 9, 11, 9, 3, 6, 5, 10, 7, 5, 5, 2, 2, 5, 2, 4, 2]}, "mean_frequency_cm-1": 204, "mean_frequency_by_element_cm-1": {"Ba": 96, "Zn": 185, "Sn": 112, "F": 240}, "debye_temperature_of_the_mean_frequency_K": 391, "widest_gap_cm-1": 0, "zero_point_energy_meV_per_atom": 37.9, "vibrational_free_energy_meV_per_atom": {"50 K": 37, "100 K": 33, "200 K": 15, "298 K": -13, "600 K": -140, "1000 K": -368}, "vibrational_entropy_J_per_K_mol_atoms": {"50 K": 4.0, "100 K": 11.0, "200 K": 23.0, "298 K": 31.6, "600 K": 48.1, "1000 K": 60.7}, "isochoric_heat_capacity_J_per_K_mol_atoms": {"50 K": 6.8, "100 K": 13.7, "200 K": 20.3, "298 K": 22.6, "600 K": 24.3, "1000 K": 24.7}, "isochoric_specific_heat_at_298_K_J_per_g_K": 0.467, "mean_on_site_force_constant_N_per_m": {"Ba": 95, "Zn": 176, "Sn": 134, "F": 78}, "rms_displacement_along_one_axis_at_298_K_Å": {"Ba": 0.113, "Zn": 0.11, "Sn": 0.119, "F": 0.148}, "rms_displacement_along_one_axis_at_0_K_Å": {"Ba": 0.041, "Zn": 0.046, "Sn": 0.043, "F": 0.072}, "rms_displacement_by_axis_at_298_K_Å": {"Ba": {"c": 0.102, "perpendicular to c": 0.118}, "Zn": {"c": 0.138, "perpendicular to c": 0.092}, "Sn": {"c": 0.113, "perpendicular to c": 0.122}, "F": {"c": 0.143, "perpendicular to c": 0.15}}}, "structure": {"cell": {"a": 5.852, "c": 4.541}, "sites": [["Ba", "1a", 0, 0, 0], ["Zn", "1b", "1/3", "2/3", 0.3567], ["Sn", "1c", "2/3", "1/3", 0.4383], ["F", "3d", 0.1032, 0.7852, 0.5371], ["F", "3d", 0.4678, 0.0173, 0.1078]], "relaxed_in": "r²SCAN", "starting_structure": "a calculated one from the Alexandria database"}, "ground_state": {"method": "r²SCAN", "program": "dft", "energy_above_hull_meV_per_atom": 49, "magnetic_order": "none"}, "notes_on_the_results": {"notes": ["The zone's boundary is listed only where a wave doubles the cell. The softest mode there has 45% of its kinetic energy on Ba, 26% on F, 19% on Zn and 11% on Sn. F moves furthest.", "The spectrum has no gap wider than 6 cm⁻¹."]}, "run_times": {"this_property": ["r²SCAN single point, 19 runs (9 atoms, 128 k-points): 12 to 19 s each on 4 vCPUs (AMD EPYC), summing to 5.3 min.", "r²SCAN single point, 99 runs: from 6 s (18 atoms, 64 k-points) to 24 s (36 atoms, 32 k-points) on 16 vCPUs (AMD EPYC), summing to 20 min.", "r²SCAN DFPT permittivity and Born charges with their ground state (9 atoms, 80 k-points, further k-points of its own for the field's response): 9 s on 16 vCPUs (AMD EPYC).", "phonopy, phonon spectrum and thermal properties from given force constants (9 atoms): 4 s on 4 vCPUs (AMD EPYC).", "phonopy, phonon density of states from given force constants (9 atoms): 3 s on 4 vCPUs (AMD EPYC).", "phonopy, phonon dispersion from given force constants (9 atoms): 2 s on 4 vCPUs (AMD EPYC).", "Together these used 5.8 vCPU-hours."]}}